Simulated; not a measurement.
{"formula": "RuAs", "space_group": "Pnma", "property": "orbital make-up of the electronic states", "method": {"name": "r²SCAN, with Löwdin's projections of the states", "program": "our DFT code", "known_error": "In our tests on 61 crystals, our DFT code and VASP agreed within 0.05 eV on a centre and 1 point on a share nine times in ten, but another choice of orbitals often changes a share by 10 to 60% of itself, and typically moves a centre by 0.1 eV, or by 0.3 for an early metal's d and 0.7 for a metal's p."}, "notes": ["Our DFT code projects the states on free atoms' orbitals, made orthogonal by Löwdin's method, and our own script averages over energy, so counts and shares are approximate.", "A shell's centre is the mean energy of the middle 80% of its filled states, over all its element's atoms, and its marks are the means around their 10% and 90% points. Its count includes its share of the bonds, so a formally empty shell has one too.", "Energies are from the Fermi level, and states are counted down to −12 eV, or −17 for As 4s and As 4p. A shell may have gaps between its marks, so its centre is a mean and needn't be a level. Weight in a distant band can pull a mark far out, and the centre too.", "Densities of states are of both spins, and are converged to about 5%, except beside narrow peaks and in dips. Those at the Fermi level are averaged over about 0.1 eV, so beside a steep edge they take in its tail.", "The rest of the states lies in shells that aren't named, such as most elements' outer s, or in no orbital, as between the atoms. Most metals' empty p shells aren't projected on, so their neighbours' counts and shares take in part of that weight.", "The remaining notes are on the crystal's structure and ground state.", "r²SCAN can give a metal moments that are too large, or that the real one lacks, and can choose the wrong order."], "caution": "The crystal's structure or ground state is in some doubt; see the notes after the results.", "structure": {"cell": {"a": 5.735, "b": 3.345, "c": 6.346}, "sites": [["Ru", "4c", 0.0028, 0.25, 0.2044], ["As", "4c", 0.3037, 0.25, 0.9304]], "relaxed_in": "r²SCAN", "starting_structure": "a calculated one from the Materials Project"}, "values": {"filled_shells": {"Ru 4d": {"electrons_per_atom": 7.4, "centre_eV": -2.63, "lower_mark_eV": -5.5, "upper_mark_eV": -0.6}, "As 4s": {"electrons_per_atom": 1.5, "centre_eV": -12.13, "lower_mark_eV": -13.6, "upper_mark_eV": -8.3}, "As 4p": {"electrons_per_atom": 3.3, "centre_eV": -4.67, "lower_mark_eV": -7.0, "upper_mark_eV": -2.0}}, "states_at_the_fermi_level_per_eV_per_atom": 0.17, "mean_states_per_eV_per_atom_in_ranges_from_the_fermi_level": {"−1.5 to 0 eV": 0.89, "−0.3 to 0 eV": 0.52, "0 to 0.3 eV": 0.11, "0 to 1.5 eV": 0.41}, "shares_at_the_fermi_level_percent": {"Ru 4d": 76, "As 4p": 15, "As 4s": 6, "the rest": 3}, "states_at_the_fermi_level_per_eV_per_atom_of_its_element": {"Ru 4d": 0.26, "As 4s": 0.019, "As 4p": 0.052}}, "ground_state": {"method": "r²SCAN", "program": "our DFT code", "energy_above_hull_meV_per_atom": 32, "magnetic_order": "antiferromagnetic"}, "notes_on_the_results": {"notes": ["Within 1.5 eV of the Fermi level the density of states, per eV and atom and averaged over about 0.1 eV, is highest (1.34) at −0.85 eV. It stays above half of that from −1.38 to −0.18 eV. Within 1.5 eV of the Fermi level it is lowest (0.097) at +0.15 eV.", "The remaining notes are on the crystal's structure and ground state.", "The ground state leaves out spin–orbit coupling, which is strong on Ru, and can change or remove the moments, and with them the order and any gap."]}, "run_times": {"this_property": ["Our DFT code, r²SCAN single point with density of states (8 atoms, 396 k-points, 2,640-point k-mesh for the density of states, spin-polarised): 97 s on 16 vCPUs (AMD EPYC)."]}}